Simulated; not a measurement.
{"title": "SiCl₄(g) → SiCl₃* + Cl*, at two neighbouring rebonded atoms at a step's foot (bare Si and bare Si) on otherwise H-covered Si(001)-2×1 with rebonded SB steps", "sort": "dissociative adsorption", "process": "epitaxy on Si from the vapour, or its doping, pretreatment or contamination", "equation": "SiCl₄(g) → SiCl₃* + Cl*", "surface": "H-covered Si(001)-2×1 with rebonded SB steps: a strip of the top layer, three dimers long, that repeats every eight surface spacings. The steps cross its dimer rows, and the lower terrace's first atoms are bonded to their edges. Each dangling bond bears H, except at the reacting site. The site is two neighbouring rebonded atoms at a step's foot (Si and Si), which are bare. What it costs to uncover a site isn't counted. In the equation, * marks a group on the surface.", "molecules": ["silicon tetrachloride"], "series": [{"series": "dissociative adsorption, as the face changes (reaction: SiCl₄(g) → SiCl₃* + Cl*; crystal: Si; cover of the other sites: H)", "what_changes": "the face", "here": "(001)-2×1 with rebonded SB steps, at two neighbouring rebonded atoms at a step's foot (bare Si and bare Si)"}, {"series": "dissociative adsorption, as the reaction changes (crystal: Si; face: (001)-2×1 with rebonded SB steps; cover of the other sites: H; at two neighbouring rebonded atoms at a step's foot (bare Si and bare Si))", "what_changes": "the reaction", "here": "SiCl₄(g) → SiCl₃* + Cl*"}, {"series": "dissociative adsorption, as the site changes (reaction: SiCl₄(g) → SiCl₃* + Cl*; crystal: Si; face: (001)-2×1 with rebonded SB steps; cover of the other sites: H)", "what_changes": "the site", "here": "at two neighbouring rebonded atoms at a step's foot (bare Si and bare Si)"}], "method": {"slab": "The slab has 7 atomic layers, and was built at the bulk's r²SCAN+rVV10 lattice constants. Its lowest two layers are held, as is the underside's ending of H. The top's reconstruction and cover were chosen, and weren't tested against others. For this record DFT relaxed all but the 128 held atoms of the slab's 294 (Si₂₀₄H₉₀), in a periodic cell of 15.37 by 30.75 Å at 90° (4.73 nm²) that is 27.5 Å high.", "dft": "Plane-wave PAW DFT in our DFT code, with a cutoff of 510 eV (around which the plane waves fade out), the single k-point (0.25, 0.25), Gaussian smearing of 0.02 eV and a dipole correction. Each gas is one molecule in a box, at the same cutoff. Structures were converged on r²SCAN+rVV10's own forces, to 0.03 eV/Å unless a doubt says otherwise, by our optimiser, in which a learned potential only chooses the next point. Each energy is then a single point with a search for lower electronic states, magnetic ones included. The values in HSE06-D3(BJ), rev-vdW-DF2, RPBE and ωB97M-V are such single points on r²SCAN+rVV10's structures, and not those methods' own minima or saddles. RPBE has no dispersion term, so can put a state that dispersion binds, as it does a large adsorbed molecule, far too high.", "search": "Paths were searched with the potential PET-MAD (PET-MAD-S 1.6, learned from r²SCAN without spin), with D3(BJ) added. From 2 choices of reacting atoms it relaxed 299 poses with the bonds half made, tried to climb from 17 of them to saddles, and drove the bonds from 30 other starts, and found 30 paths, repeats included. One of the lowest paths was then tried in DFT. A path, or another reaction altogether, may exist.", "zero_point_terms": "They are harmonic, from the vibrations of 12 atoms at and around the reacting bonds, with all the others held. Each is for r²SCAN+rVV10's own states, and needn't suit a method whose value is between others."}, "known_errors": ["This sort of step missed our check against measurements. Against 3 measured activation energies of hydrides' and HCl's sticking on Si(001) and Ge(001), with zero-point terms added and the lowest of our mechanisms for each, r²SCAN+rVV10 was off by 0.33 eV on average (98% of their mean size), and too low in each. On the same structures the error was 0.26 eV (77%) in HSE06-D3(BJ), 0.21 eV (62%) in rev-vdW-DF2, 0.19 eV (57%) in RPBE. An apparent activation energy of sticking is only a rough measure of the saddle's energy from the gas.", "In 94 random steps of this kind, a second search with two to four times the tries found a path more than 0.1 eV lower, or one with no barrier, in 6, where barriers averaged 1.0 eV. Six slower ones hadn't ended, and neither search can find a mechanism that wasn't among its routes.", "On our structures, mostly of non-metals, VASP's single points repeated 133 of r²SCAN+rVV10's barriers to 0.008 eV on average (1% of their mean size), and 159 reaction energies to 0.012 eV (1%). A finer k-mesh moved such values by under 0.01 eV on average (under 1%), and by 0.17 eV at most.", "Energies are electronic ones, extrapolated to no smearing, with no zero-point, thermal or entropy terms and no spin–orbit coupling. They hold for this slab and coverage, and the slab's size wasn't varied for this case."], "reacting_bonds": {"where_the_product's_search_began": "SiCl₃ goes to a surface Si atom and Cl to the other", "bonds_to_form": ["Si295–Si24", "Cl296–Si23"], "bonds_to_break": ["Si295–Cl296"]}, "outcome": "No path for this step was found, so the barrier is unknown. One search ended thus: “The path has a hump, at which no saddle was found.” The product is the lowest that a separate search with the potential found, relaxed by DFT.", "values": [{"quantity": "barrier", "definition": "No path was found.", "eV": null}, {"quantity": "adsorption energy", "definition": "The energy of the adsorbed complex less that of the reactants apart. It's negative where the gas binds, before it reacts. Only places near the reacting sites were searched.", "eV": {"r²SCAN+rVV10": -0.39, "HSE06-D3(BJ)": -0.55, "rev-vdW-DF2": -0.4, "RPBE": 0.23}, "agreement": "The slab's 3 methods with dispersion agree on the sign, and span 0.16 eV, or 41% of r²SCAN+rVV10's value. RPBE, without dispersion, has the opposite sign to r²SCAN+rVV10.", "zero_point_term_to_add_eV": {"r²SCAN+rVV10": 0.01}}, {"quantity": "reaction energy", "definition": "The energy of the surface after the step less that of the reactants apart. It's negative where the step releases energy.", "eV": {"r²SCAN+rVV10": -2.7, "HSE06-D3(BJ)": -2.97, "rev-vdW-DF2": -2.76, "RPBE": -1.89, "ωB97M-V": -3.11}, "agreement": "The slab's 4 methods with dispersion agree on the sign, and span 0.41 eV, or 15% of r²SCAN+rVV10's value. RPBE, without dispersion, has the same sign as r²SCAN+rVV10.", "zero_point_term_to_add_eV": {"r²SCAN+rVV10": 0.03}}], "states": {"about": "All of these are r²SCAN+rVV10's, unless a key names another method. An atom's number is its place in the cell, and a bonded neighbour is any atom within about 1.3 times the sum of the covalent radii, which at a saddle can be a mere contact. Energies count from the surface before the step, with any arriving gas far away. Bader's charges are left out where their basins were doubtful, and on a slab with covalent bonds between like atoms, where their signs can mislead. Löwdin's are on another scale, and are too positive by the electrons that their orbitals miss, as their mean shows. Atoms' moments are Hirshfeld's. A slab's gap and edges are those of the whole thin slab at its k-points, surface states and underside included, so they aren't the material's own. Those points omit Γ, so they can overstate even the slab's gap, and serve only to compare states. Where a molecule has no bound empty level, its LUMO is a state of its box. The dipole is the whole cell's, and is positive where its positive end is on top.", "in_order": [{"state": "the surface before the step", "is": "a minimum", "bonded_neighbours_Å": {"Si23": "Si55 2.37, Si54 2.38, Si27 2.50", "Si24": "Si55 2.37, Si56 2.38, Si28 2.50"}, "loewdin_charges_e": {"Si23": 0.04, "Si24": 0.04, "mean of all atoms": 0.04}, "moments_muB": {"cell": 0.0, "Si24": 0.59, "Si23": -0.59}, "gap_eV": {"r²SCAN+rVV10": 1.2, "HSE06-D3(BJ)": 1.56}, "band_edges_from_the_vacuum_eV": {"r²SCAN+rVV10": {"highest_filled": -5.09, "lowest_empty": -3.89}, "HSE06-D3(BJ)": {"highest_filled": -5.27, "lowest_empty": -3.71}}, "dipole_e_Å": 0.45}, {"state": "the arriving gas", "is": "a molecule of SiCl₄", "lengths_Å": {"Si295–Cl296": 2.02}, "bonded_neighbours_Å": {"Si295": "Cl296 2.02, Cl297 2.02, Cl298 2.02, Cl299 2.02", "Cl296": "Si295 2.02"}, "loewdin_charges_e": {"Si295": 1.19, "Cl296": -0.2, "mean of all atoms": 0.08}, "homo_lumo_gap_eV": {"r²SCAN+rVV10": 7.08, "HSE06-D3(BJ)": 7.89}}, {"state": "the adsorbed complex", "is": "a minimum off the path, the lowest that was found with the gas whole, which may lie at another site", "energy_eV": -0.39, "lengths_Å": {"Si295–Cl296": 2.03, "Cl296–Si24": 3.82, "Cl299–Si28": 3.82}, "bonded_neighbours_Å": {"Si24": "Si55 2.37, Si56 2.38, Si28 2.50", "Si28": "Si59 2.34, Si60 2.35, Si4 2.43, Si24 2.50", "Si295": "Cl297 2.02, Cl298 2.02, Cl299 2.03, Cl296 2.03", "Cl296": "Si295 2.03", "Cl299": "Si295 2.03"}, "loewdin_charges_e": {"Si24": 0.02, "Si28": 0.02, "Si295": 1.17, "Cl296": -0.19, "Cl299": -0.19, "mean of all atoms": 0.04}, "moments_muB": {"cell": 0.0, "Si23": -0.58, "Si24": 0.55}, "gap_eV": {"r²SCAN+rVV10": 1.14, "HSE06-D3(BJ)": 1.49}, "dipole_e_Å": 0.51}, {"state": "the surface after the step", "is": "a minimum", "energy_eV": -2.7, "lengths_Å": {"Si295–Si24": 2.33, "Cl296–Si23": 2.08, "Si295–Cl296": 4.0}, "bonded_neighbours_Å": {"Si23": "Cl296 2.08, Si54 2.38, Si55 2.39, Si27 2.52", "Si24": "Si295 2.33, Si55 2.39, Si56 2.41, Si28 2.49", "Si295": "Cl299 2.05, Cl297 2.05, Cl298 2.06, Si24 2.33", "Cl296": "Si23 2.08"}, "loewdin_charges_e": {"Si23": 0.38, "Si24": 0.0, "Si295": 0.92, "Cl296": -0.23, "mean of all atoms": 0.04}, "gap_eV": {"r²SCAN+rVV10": 1.42, "HSE06-D3(BJ)": 1.85}, "band_edges_from_the_vacuum_eV": {"r²SCAN+rVV10": {"highest_filled": -5.41, "lowest_empty": -3.99}, "HSE06-D3(BJ)": {"highest_filled": -5.65, "lowest_empty": -3.8}}, "dipole_e_Å": 0.14}]}, "structures": {"about": "Positions in Å of the reacting groups and the atoms that hold them, with the vacuum along +z. The slab is periodic in its plane, so two bonded atoms may be printed a cell apart. The minima and saddles are r²SCAN+rVV10's.", "the surface before the step": "Si23 7.70 10.65 13.69; Si24 11.52 10.65 13.70; Si27 7.75 13.15 13.56; Si28 11.47 13.15 13.56; Si54 5.76 9.87 12.55; Si55 9.61 9.83 12.54; Si56 13.46 9.87 12.55", "the surface after the step": "Si23 7.67 10.61 13.71; Si24 11.51 10.69 13.72; Si27 7.75 13.13 13.59; Si28 11.48 13.17 13.54; Si54 5.74 9.88 12.51; Si55 9.60 9.84 12.54; Si56 13.47 9.87 12.58; Si295 11.45 10.34 16.02; Cl296 7.51 9.78 15.61; Cl297 13.27 10.77 16.85; Cl298 10.14 11.67 16.88; Cl299 10.94 8.44 16.57"}, "run_times": ["relaxations with the learned potential PET-MAD and D3(BJ) (294 atoms): 71 s on 8 vCPUs (AMD EPYC).", "r²SCAN+rVV10 relaxation in our DFT code, with the learned potential PET-MAD choosing the steps, 4 runs (294 atoms): 147 to 1,146 s each on 16 vCPUs (AMD EPYC, Intel Xeon).", "a run of our DFT code that needed more memory, 5 runs (294 to 299 atoms): 154 to 494 s each on 16 vCPUs (AMD EPYC, Intel Xeon).", "r²SCAN+rVV10 single point in our DFT code, with a search for lower electronic states, 8 runs (294 to 299 atoms): 301 to 1,131 s each on 32 vCPUs (AMD EPYC, Intel Xeon).", "search for the step's paths with the learned potential PET-MAD and D3(BJ), 2 runs (299 atoms): 3,811 to 7,737 s each on 16 vCPUs (AMD EPYC).", "r²SCAN+rVV10 relaxation in our DFT code, with the learned potential PET-MAD choosing the steps, 4 runs (294 to 299 atoms): 440 to 1,438 s each on 32 vCPUs (AMD EPYC, Intel Xeon).", "r²SCAN+rVV10 relaxation of a molecule in our DFT code, with the learned potential PET-MAD choosing the steps (5 atoms): 13 s on 8 vCPUs (AMD EPYC).", "r²SCAN+rVV10 single point of a molecule in our DFT code, with a search for lower electronic states (5 atoms): 20 s on 8 vCPUs (AMD EPYC).", "r²SCAN+rVV10 search for saddles and their ends in our DFT code, with the learned potential PET-MAD choosing the steps, 2 runs (299 atoms): 22,402 to 24,024 s each on 32 vCPUs (AMD EPYC).", "search for the lowest product with the learned potential PET-MAD and D3(BJ) (299 atoms): 620 s on 16 vCPUs (Intel Xeon).", "rev-vdW-DF2 single point of a molecule in our DFT code, with a search for lower electronic states (5 atoms): 12 s on 8 vCPUs (AMD EPYC).", "RPBE single point of a molecule in our DFT code, with a search for lower electronic states (5 atoms): 16 s on 8 vCPUs (Intel Xeon).", "HSE06-D3(BJ) single point of a molecule in our DFT code, with a search for lower electronic states (5 atoms): 14 s on 8 vCPUs (AMD EPYC).", "ωB97M-V single point of a molecule in our DFT code, with a search for lower electronic states (5 atoms): 73 s on 8 vCPUs (AMD EPYC).", "rev-vdW-DF2 single point in our DFT code, with a search for lower electronic states, 4 runs (294 to 299 atoms): 145 to 646 s each on 32 vCPUs (AMD EPYC, Intel Xeon).", "RPBE single point in our DFT code, with a search for lower electronic states, 3 runs (294 to 299 atoms): 213 to 286 s each on 32 vCPUs (AMD EPYC).", "HSE06-D3(BJ) single point in our DFT code, with a search for lower electronic states (294 atoms): 51 s on one H200.", "ωB97M-V single point in our DFT code, with a search for lower electronic states (294 atoms): 304 s on one H200.", "RPBE single point in our DFT code, with a search for lower electronic states (299 atoms): 286 s on 16 vCPUs (AMD EPYC).", "HSE06-D3(BJ) single point in our DFT code, with a search for lower electronic states, 3 runs (299 atoms): 52 to 57 s each on one H100.", "ωB97M-V single point in our DFT code, with a search for lower electronic states (299 atoms): 300 s on one H100.", "r²SCAN+rVV10 force constants by finite differences in our DFT code (299 atoms): 4,648 s on 16 vCPUs (AMD EPYC).", "r²SCAN+rVV10 force constants by finite differences in our DFT code (5 atoms): 76 s on 8 vCPUs (AMD EPYC).", "r²SCAN+rVV10 force constants by finite differences in our DFT code, 3 runs (294 to 299 atoms): 4,057 to 5,883 s each on 32 vCPUs (AMD EPYC)."]}